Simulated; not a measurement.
{"material": "ScGa on O-terminated diamond(001)", "family": "contacts to diamond", "design": {"semiconductor": "diamond", "face": "(001)", "contact": "ScGa", "termination": "O"}, "name": "ScGa on O-terminated diamond(001)", "semiconductor": "diamond", "semiconductor_face": "(001)", "contact": "ScGa", "contact_structure": "relaxed from COD 2310243", "contact_space_group": "Cmcm", "spin": "none, so any magnetic order is left out", "terminating_element": "O", "segregated_element": null, "method": "Periodic cells of alternating semiconductor and contact, each with two interfaces and its own orientation of the contact, which takes the strain. The learned potential PET-MAD chose each cell's endings and arrangement. Our DFT code then relaxed all but the semiconductor's middle in r²SCAN (PAW, 480 eV). A barrier joins r²SCAN's Fermi level to the bulk's HSE06 band edges through the electrostatic potential in that middle, with spin–orbit coupling in the valence edge. It and the interface energy are means of the cell's two interfaces. The interface energy is against the bulk semiconductor and the strained contact, whose strain energy is the learned potential's, at the chemical potentials given, which are in the middle of any range that is left free, and against the pure element for any added atoms. That with no reservoir has each cell at the potentials that favour it least, of those that the two crystals allow. A relaxation has settled once its forces are under 0.12 eV/Å and the next step promises under 0.03 eV, or once they are under 0.35 eV/Å and two steps have gained under 0.03 eV.", "check_against_measurements": {"summary": "This method failed its comparison with measurements on such contacts. Against published hole barriers of 38 contacts on bare or terminated diamond, it was 0.62 eV off (root mean square), and 0.31 eV too high on average. The difference between two contacts or terminations was 0.66 eV off, which ties with the 0.67 eV of predicting none. Compounds and interface energies are unchecked. That comparison came before terminated faces were made to keep their order, and a rerun of most of those cases was no better. The calculated gap is 5.30 eV, against a measured 5.47 (as quoted by Baumann and Nemanich, Journal of Applied Physics 83, 2072, 1998). So these values are this method's, and aren't known to be a real contact's.", "properties": {}}, "notes": ["with one cell, the barrier is that of the arrangement found, and another search could give a different one", "the interface energy includes the added atoms' binding, against their own gas or crystal, so it can be negative", "every interface is clean and at 0 K; the search lets the outer 3 to 4 Å of each crystal mix, which for a reactive metal can take up most or all of the contact, as that may be only 11 Å thick", "the search is short and can miss the lowest arrangement, and the barriers have no image lowering or band bending", "the k-mesh is shifted to leave out the zone's centre, so states at a band's very edge aren't sampled; a negative barrier means that the Fermi level lies in the band, and its size is rough", "VASP supplied the band edges' small steps from the k-mesh to the true extrema, and the spin–orbit shift", "each face has one terminating atom for each of its outer atoms, and the search favoured arrangements that keep that layer on it under the contact"], "electron_barrier_eV": 3.1, "hole_barrier_eV": 2.2, "hse06_band_gap_eV": 5.3, "interface_energy_J_per_m2": -4.71, "interface_energy_with_no_reservoir_J_per_m2": -4.0, "values_are": "means over the cells", "cells_without_a_result": 0, "barrier_standard_error_eV": 0.52, "barrier_standard_error_is": "from the 0.52 eV by which such a contact's cells usually scatter", "chemical_potentials_against_the_elements_eV": {"C": 0.0, "Sc": -0.7, "Ga": -0.7}, "cells": [{"contact_face": "(010)", "contact_strains_percent": [2.9, -1.7], "area_angstrom2": 31.7, "formula": "C90Ga8O10Sc12", "electron_barrier_eV": 3.1, "hole_barrier_eV": 2.2, "interface_energy_J_per_m2": -4.71, "rough_electron_barriers_at_the_semiconductors_upper_and_lower_faces_from_the_field_in_its_middle_eV": [2.97, 3.23], "k_mesh": [6, 6, 1], "largest_force_eV_per_angstrom": 0.278, "relaxation_settled": true, "thickest_mixed_layer_angstrom": 0.0, "contact_atoms": 20, "contact_atoms_over_3.6_angstrom_from_the_semiconductors": 14, "structure_from_the_learned_potential": {"lattice_angstrom": [[2.518, 5.035, 0.0], [-5.035, 2.518, 0.0], [-0.123, -0.63, 31.416]], "species": ["Ga", "Ga", "Sc", "Sc", "Sc", "Sc", "O", "O", "O", "O", "O", "C", "C", "C", "C", "C", "C", "C", "C", "C", "C", "C", "C", "C", "C", "C", "C", "C", "C", "C", "C", "C", "C", "C", "C", "C", "C", "C", "C", "C", "C", "C", "C", "C", "C", "C", "C", "C", "C", "C", "C", "C", "C", "C", "C", "C", "C", "C", "C", "C", "C", "C", "C", "C", "C", "C", "C", "C", "C", "C", "C", "C", "C", "C", "C", "C", "C", "C", "C", "C", "C", "C", "C", "C", "C", "C", "C", "C", "C", "C", "C", "C", "C", "C", "C", "C", "C", "C", "C", "C", "C", "O", "O", "O", "O", "O", "Sc", "Sc", "Sc", "Sc", "Ga", "Ga", "Ga", "Ga", "Sc", "Sc", "Sc", "Sc", "Ga", "Ga"], "cartesian_positions_angstrom": [[-1.77, 2.61, -12.632], [-3.037, 6.312, -12.48], [-0.408, 5.16, -11.879], [-0.218, 1.482, -10.686], [-2.398, 3.48, -10.179], [-2.961, 6.23, -9.824], [1.134, 5.306, -9.335], [-3.793, 2.29, -9.363], [-1.363, 4.995, -9.29], [-3.86, 4.549, -9.243], [-1.13, 2.548, -9.171], [1.24, 2.686, -7.986], [-3.781, 2.066, -7.974], [-1.278, 5.424, -7.947], [1.244, 5.523, -7.954], [-1.228, 2.1, -7.887], [-2.543, 5.074, -7.147], [2.516, 5.052, -7.141], [-0.008, 5.116, -7.135], [-2.517, 2.447, -7.125], [0.019, 2.499, -7.114], [-2.509, 3.772, -6.279], [-0.017, 3.795, -6.264], [-2.576, 6.314, -6.219], [0.068, 1.254, -6.199], [-0.007, 6.301, -6.156], [-1.261, 3.78, -5.37], [-3.76, 3.776, -5.331], [1.237, 3.784, -5.34], [-1.276, 6.307, -5.317], [-1.242, 1.256, -5.318], [-1.267, 5.04, -4.455], [-1.25, 2.526, -4.457], [-3.779, 5.044, -4.446], [1.26, 5.031, -4.441], [-3.775, 2.522, -4.441], [0.0, 5.036, -3.561], [-2.518, 2.518, -3.561], [-2.518, 5.036, -3.561], [0.0, 0.0, -3.561], [0.0, 2.518, -3.561], [0.0, 6.294, -2.67], [-2.518, 3.777, -2.67], [-2.518, 6.294, -2.67], [0.0, 1.259, -2.67], [0.0, 3.777, -2.67], [1.259, 3.777, -1.78], [-1.259, 1.259, -1.78], [-1.259, 3.777, -1.78], [-1.259, 6.294, -1.78], [-3.777, 3.777, -1.78], [1.259, 5.036, -0.89], [-1.259, 2.518, -0.89], [-1.259, 5.036, -0.89], [-3.777, 2.518, -0.89], [1.259, 2.518, -0.89], [-2.518, 5.036, 0.0], [0.0, 0.0, 0.0], [0.0, 2.518, 0.0], [0.0, 5.036, 0.0], [-2.518, 2.518, 0.0], [-2.518, 6.294, 0.89], [0.0, 1.259, 0.89], [0.0, 3.777, 0.89], [-2.518, 1.259, 0.89], [-2.518, 3.777, 0.89], [-1.259, 3.777, 1.78], [-1.259, 6.294, 1.78], [-3.777, 3.777, 1.78], [1.259, 3.777, 1.78], [-1.259, 1.259, 1.78], [-1.259, 5.036, 2.67], [-3.777, 2.518, 2.67], [1.259, 2.518, 2.67], [1.259, 5.036, 2.67], [-1.259, 2.518, 2.67], [0.0, 2.518, 3.561], [0.0, 5.036, 3.561], [-2.518, 2.518, 3.561], [-2.518, 5.036, 3.561], [0.0, 0.0, 3.561], [-2.536, 3.779, 4.426], [0.006, 3.771, 4.43], [-2.502, 6.292, 4.451], [-0.019, 1.262, 4.459], [-2.517, 1.262, 4.489], [-1.274, 3.772, 5.277], [1.303, 3.76, 5.306], [-3.821, 3.796, 5.327], [-1.267, 1.278, 5.399], [-1.25, 6.281, 5.402], [1.254, 4.978, 6.23], [-3.775, 5.045, 6.238], [-1.265, 4.957, 6.243], [-1.267, 2.602, 6.262], [-3.774, 2.577, 6.272], [-2.534, 7.525, 7.032], [0.014, 2.938, 7.057], [0.013, 4.635, 7.058], [-2.538, 4.644, 7.097], [-2.517, 2.947, 7.118], [-2.584, 7.435, 8.257], [0.03, 5.137, 8.315], [-0.029, 2.538, 8.385], [-2.56, 4.997, 8.453], [-2.521, 2.629, 8.477], [-4.013, 3.681, 9.348], [-1.023, 4.018, 9.4], [-1.96, 1.868, 11.763], [-3.114, 5.828, 11.78], [-4.381, 3.286, 12.131], [-0.684, 4.421, 12.18], [-2.539, 3.849, 13.854], [1.244, 5.117, 13.839], [-1.28, 6.379, 14.443], [-0.017, 2.587, 14.449], [-2.596, 3.834, 16.726], [1.322, 5.117, 16.73], [-1.26, 6.285, 17.295], [-0.014, 2.661, 17.288]]}, "structure_relaxed_in_r2scan": {"lattice_angstrom": [[2.518, 5.035, 0.0], [-5.035, 2.518, 0.0], [0.071, -0.594, 31.249]], "species": ["Ga", "Ga", "Sc", "Sc", "Sc", "Sc", "O", "O", "O", "O", "O", "C", "C", "C", "C", "C", "C", "C", "C", "C", "C", "C", "C", "C", "C", "C", "C", "C", "C", "C", "C", "C", "C", "C", "C", "C", "C", "C", "C", "C", "C", "C", "C", "C", "C", "C", "C", "C", "C", "C", "C", "C", "C", "C", "C", "C", "C", "C", "C", "C", "C", "C", "C", "C", "C", "C", "C", "C", "C", "C", "C", "C", "C", "C", "C", "C", "C", "C", "C", "C", "C", "C", "C", "C", "C", "C", "C", "C", "C", "C", "C", "C", "C", "C", "C", "C", "C", "C", "C", "C", "C", "O", "O", "O", "O", "O", "Sc", "Sc", "Sc", "Sc", "Ga", "Ga", "Ga", "Ga", "Sc", "Sc", "Sc", "Sc", "Ga", "Ga"], "cartesian_positions_angstrom": [[-1.955, 2.51, -12.54], [-3.282, 6.295, -12.269], [-0.401, 5.397, -11.159], [-0.121, 1.567, -10.875], [-2.419, 3.456, -10.144], [-3.03, 6.212, -9.696], [1.095, 5.345, -9.384], [-3.753, 2.184, -9.401], [-1.362, 4.946, -9.236], [-3.84, 4.436, -9.159], [-1.068, 2.556, -9.197], [1.241, 2.661, -7.966], [-3.768, 2.029, -7.997], [-1.272, 5.404, -7.923], [1.235, 5.534, -7.987], [-1.207, 2.115, -7.916], [-2.538, 5.066, -7.124], [2.522, 5.047, -7.179], [0.002, 5.113, -7.134], [-2.51, 2.445, -7.146], [0.025, 2.499, -7.11], [-2.508, 3.766, -6.282], [-0.009, 3.793, -6.268], [-2.572, 6.317, -6.225], [0.066, 1.252, -6.214], [0.0, 6.298, -6.166], [-1.256, 3.783, -5.371], [-3.752, 3.766, -5.339], [1.244, 3.788, -5.343], [-1.276, 6.306, -5.327], [-1.239, 1.252, -5.322], [-1.27, 5.039, -4.455], [-1.248, 2.525, -4.458], [-3.776, 5.039, -4.454], [1.256, 5.035, -4.442], [-3.773, 2.517, -4.442], [0.0, 5.036, -3.561], [-2.518, 2.518, -3.561], [-2.518, 5.036, -3.561], [0.0, 0.0, -3.561], [0.0, 2.518, -3.561], [0.0, 6.294, -2.67], [-2.518, 3.777, -2.67], [-2.518, 6.294, -2.67], [0.0, 1.259, -2.67], [0.0, 3.777, -2.67], [1.259, 3.777, -1.78], [-1.259, 1.259, -1.78], [-1.259, 3.777, -1.78], [-1.259, 6.294, -1.78], [-3.777, 3.777, -1.78], [1.259, 5.036, -0.89], [-1.259, 2.518, -0.89], [-1.259, 5.036, -0.89], [-3.777, 2.518, -0.89], [1.259, 2.518, -0.89], [-2.518, 5.036, 0.0], [0.0, 0.0, 0.0], [0.0, 2.518, 0.0], [0.0, 5.036, 0.0], [-2.518, 2.518, 0.0], [-2.518, 6.294, 0.89], [0.0, 1.259, 0.89], [0.0, 3.777, 0.89], [-2.518, 1.259, 0.89], [-2.518, 3.777, 0.89], [-1.259, 3.777, 1.78], [-1.259, 6.294, 1.78], [-3.777, 3.777, 1.78], [1.259, 3.777, 1.78], [-1.259, 1.259, 1.78], [-1.259, 5.036, 2.67], [-3.777, 2.518, 2.67], [1.259, 2.518, 2.67], [1.259, 5.036, 2.67], [-1.259, 2.518, 2.67], [0.0, 2.518, 3.561], [0.0, 5.036, 3.561], [-2.518, 2.518, 3.561], [-2.518, 5.036, 3.561], [0.0, 0.0, 3.561], [-2.537, 3.779, 4.431], [0.003, 3.77, 4.43], [-2.502, 6.293, 4.454], [-0.021, 1.263, 4.46], [-2.515, 1.261, 4.484], [-1.273, 3.78, 5.281], [1.299, 3.76, 5.309], [-3.823, 3.788, 5.328], [-1.273, 1.278, 5.399], [-1.243, 6.285, 5.393], [1.249, 4.983, 6.227], [-3.78, 5.04, 6.238], [-1.265, 4.968, 6.238], [-1.265, 2.604, 6.263], [-3.778, 2.565, 6.274], [-2.539, 7.53, 7.037], [0.011, 2.941, 7.067], [0.009, 4.645, 7.061], [-2.534, 4.65, 7.09], [-2.522, 2.95, 7.12], [-2.566, 7.479, 8.264], [0.032, 5.132, 8.312], [-0.024, 2.553, 8.393], [-2.559, 5.012, 8.426], [-2.516, 2.645, 8.469], [-4.011, 3.699, 9.387], [-1.049, 4.026, 9.418], [-1.961, 1.922, 11.829], [-3.141, 5.778, 11.837], [-4.441, 3.255, 12.198], [-0.662, 4.457, 12.249], [-2.545, 3.854, 13.943], [1.221, 5.131, 13.933], [-1.3, 6.381, 14.528], [-0.029, 2.587, 14.508], [-2.547, 3.885, 16.813], [1.243, 5.038, 16.757], [-1.308, 6.33, 17.388], [0.02, 2.532, 17.342]]}}], "notes_on_the_results": {"notes": ["the search could add or remove atoms at the chemical potentials given, as if from a reservoir, and the interface energy includes what that gained; had the two crystals been their only source, with pure elements left over, the same cells would give −4.00 J/m², or less if those elements reacted in turn"]}, "run_times": ["structure search with the learned potential PET-MAD (120 atoms): 1,194 s on 16 vCPUs (AMD EPYC).", "r²SCAN relaxation in our DFT code (120 atoms): 106 s on 16 vCPUs (AMD EPYC).", "r²SCAN single point in our DFT code (120 atoms): 226 s on 16 vCPUs (AMD EPYC)."]}